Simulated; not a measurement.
{"material": "amorphous Hf₃₈Al₃₆Zr₂₆ oxide", "family": "amorphous high-κ oxides", "design": {"base": "Zr", "second": "Hf", "second_percent": 38, "third": "Al", "third_percent": 36, "fourth": null, "fourth_percent": 0, "nitrogen": 0}, "nominal_atomic_percent": {"Al": 12.77, "Hf": 13.48, "O": 64.54, "Zr": 9.22}, "method": "One cell of this glass, which learned potentials quenched from the melt and DFT then relaxed. One cell's values scatter about the glass's. Springs kept the hot anions from pairing. So fast a quench leaves more disorder than a real glass has, and the composition may really crystallise or unmix. VASP then calculated the cells in r²SCAN+rVV10 at one k-point, without spin. A cell counts as relaxed if no force is over 0.15 eV/Å. A learned potential proposes how the ions follow a strain or a field, and directions in which it slides are pinned. That can leave one cell's modulus a fifth too high. The moduli are Voigt's averages, an upper bound. Neighbours are counted within 1.32 times the cation's usual distance to its three nearest anions, and their means are over the cations. The mean bond length averages each kind of bond's median. The formation energy is from the elements' crystals and molecules, whose runs had their own cutoff and k-meshes, with no correction. The electrons' responses are plain r²SCAN's. The spectrum is of independent electrons on a finer mesh, with the empty bands raised by HSE06's shift. Tauc's line is fitted where α is 30,000 to 200,000 per cm, and no gap is given where it ends well below the cells' lowest transitions. The index is at 633 nm, from ε∞ in a finite field, with that spectrum's dispersion.", "check_against_measurements": {"summary": "Against measurements on dense films and bulk glasses of oxides and oxynitrides, this method's mean error, and its root-mean-square error in a change, were: density 1% low and 5% (45 cases); Young's modulus 18% low and 21% (29 cases); index 1% high and 3% (34 cases); dielectric constant κ 3% low and 37% (76 cases); Tauc gap 13% low and 23% (31 cases, and 1 with no value). Over amorphous materials of all sorts, they were 1% high and 2% for 50 bond lengths, and 1% high and 13% for 53 coordination numbers. No formation energy or thermal conductivity was compared.", "properties": {"density": {"bar": "met", "least_change_taken_as_resolved": "12%"}, "Young's modulus": {"bar": "missed, with an error in a change of 21% (23% among films), against a bar of 11% and 64% for predicting no change", "least_change_taken_as_resolved": "26%"}, "refractive index": {"bar": "missed, with an error in a change of 4.1% among films, against a bar of 3.5% and 19% for predicting no change", "least_change_taken_as_resolved": "7%"}, "dielectric constant κ": {"bar": "missed, with an error in a change of 37% (45% among films), against a bar of 15% and 90% for predicting no change", "least_change_taken_as_resolved": "57%"}, "Tauc gap": {"bar": "missed, with an error in a change of 23%, against a bar of 9% and 39% for predicting no change", "least_change_taken_as_resolved": "26%"}, "mean bond length": {"bar": "missed, with an error in a change of 2.7% among films, against a bar of 2% and 22% for predicting no change", "least_change_taken_as_resolved": "4%"}, "mean coordination number": {"bar": "missed, with an error in a change of 13% (15% among films), against a bar of 10% and 69% for predicting no change", "least_change_taken_as_resolved": "17%"}}}, "atoms_in_the_cell": {"Al": 12, "Hf": 13, "O": 62, "Zr": 9}, "density_g_per_cm3": 6.548, "youngs_modulus_gpa": 164.796, "mean_coordination": 5.912, "mean_bond_length_angstrom": 2.029, "formation_energy_ev_per_atom": -3.56, "bulk_modulus_gpa": 140.95, "shear_modulus_gpa": 63.134, "failures": [], "structure_from_the_learned_potential": {"cubic_cell_side_angstrom": 10.424, "positions_angstrom": {"Al": [[1.131, 4.602, 2.297], [6.759, 1.341, 4.687], [1.906, 7.731, 1.959], [4.82, 2.921, 6.209], [3.344, 1.783, 8.876], [10.22, 8.805, 3.272], [5.68, 4.949, 8.669], [8.135, 6.641, 7.52], [3.04, 5.452, 6.608], [6.838, 8.558, 1.513], [4.389, 2.102, 3.397], [7.395, 8.424, 4.65]], "Hf": [[2.523, 8.865, 8.895], [5.808, 0.391, 10.005], [7.9, 3.13, 7.88], [1.371, 1.035, 2.195], [5.344, 7.833, 7.709], [5.566, 3.476, 0.836], [1.732, 8.314, 5.668], [0.367, 3.066, 10.229], [7.192, 10.41, 7.121], [3.637, 5.762, 3.627], [10.053, 6.088, 4.365], [0.295, 0.703, 8.064], [3.88, 0.059, 6.307]], "O": [[0.214, 6.852, 6.135], [3.961, 0.074, 8.8], [9.332, 7.28, 8.691], [4.202, 5.733, 7.871], [7.786, 7.212, 0.805], [8.025, 1.967, 6.185], [6.5, 9.264, 8.701], [6.96, 4.531, 1.968], [5.335, 9.422, 1.005], [8.807, 4.973, 7.401], [0.462, 1.849, 6.348], [2.069, 9.544, 2.206], [0.269, 9.56, 4.929], [9.759, 0.066, 2.886], [3.44, 1.151, 2.201], [2.342, 5.76, 1.752], [8.119, 1.933, 3.595], [5.528, 5.948, 4.167], [4.605, 2.203, 9.983], [9.962, 5.388, 2.287], [1.427, 4.66, 4.043], [9.621, 2.386, 8.674], [8.891, 7.737, 3.886], [4.452, 3.733, 2.572], [5.808, 2.925, 4.616], [9.062, 3.172, 1.029], [5.965, 3.775, 7.324], [3.187, 9.507, 4.694], [9.863, 4.936, 9.849], [1.477, 3.094, 1.526], [3.434, 2.234, 7.208], [0.753, 1.955, 3.888], [6.573, 1.686, 1.053], [7.431, 7.644, 6.269], [1.846, 6.963, 8.244], [7.952, 9.836, 0.713], [6.37, 8.533, 3.203], [5.479, 0.672, 3.594], [3.723, 4.236, 5.493], [8.512, 4.954, 4.741], [1.505, 4.537, 6.794], [1.82, 10.069, 7.134], [3.672, 7.567, 2.715], [2.948, 6.649, 5.315], [2.141, 7.757, 0.203], [7.038, 4.098, 9.71], [4.747, 5.017, 10.259], [1.76, 4.575, 9.441], [10.415, 1.113, 0.711], [1.096, 7.529, 3.656], [7.723, 10.178, 5.015], [6.632, 6.397, 8.385], [4.241, 7.808, 9.387], [10.375, 8.163, 1.526], [0.548, 9.517, 9.362], [1.686, 1.746, 9.288], [9.178, 10.211, 7.257], [3.398, 1.789, 4.848], [5.621, 1.229, 6.295], [3.453, 8.452, 7.045], [7.05, 1.349, 8.672], [5.572, 9.285, 6.27]], "Zr": [[9.627, 0.908, 4.953], [0.325, 5.632, 8.094], [8.534, 1.339, 1.677], [9.423, 8.574, 10.308], [1.841, 2.997, 5.396], [4.208, 9.595, 2.824], [3.029, 6.066, 9.926], [6.804, 4.525, 3.941], [8.478, 5.232, 0.791]]}}, "structure_relaxed_by_dft": {"cubic_cell_side_angstrom": 10.417, "positions_angstrom": {"Al": [[1.134, 4.597, 2.295], [6.754, 1.34, 4.688], [1.904, 7.727, 1.959], [4.824, 2.917, 6.207], [3.341, 1.785, 8.866], [10.218, 8.807, 3.269], [5.675, 4.944, 8.668], [8.128, 6.637, 7.515], [3.04, 5.449, 6.599], [6.823, 8.553, 1.502], [4.387, 2.1, 3.395], [7.384, 8.414, 4.645]], "Hf": [[2.529, 8.854, 8.891], [5.797, 0.395, 9.99], [7.892, 3.119, 7.881], [1.361, 1.037, 2.183], [5.343, 7.816, 7.694], [5.562, 3.476, 0.835], [1.735, 8.315, 5.669], [0.368, 3.066, 10.211], [7.188, 10.392, 7.119], [3.629, 5.753, 3.623], [10.053, 6.087, 4.357], [0.3, 0.695, 8.064], [3.877, 0.062, 6.306]], "O": [[0.214, 6.844, 6.135], [3.963, 0.081, 8.771], [9.32, 7.282, 8.684], [4.198, 5.73, 7.865], [7.78, 7.212, 0.803], [8.023, 1.96, 6.178], [6.482, 9.256, 8.699], [6.948, 4.543, 1.962], [5.323, 9.422, 0.999], [8.798, 4.971, 7.402], [0.473, 1.833, 6.345], [2.056, 9.539, 2.223], [0.265, 9.559, 4.926], [9.754, 0.074, 2.88], [3.434, 1.154, 2.202], [2.339, 5.758, 1.742], [8.105, 1.945, 3.59], [5.526, 5.934, 4.175], [4.601, 2.207, 9.968], [9.96, 5.384, 2.291], [1.444, 4.664, 4.036], [9.626, 2.387, 8.655], [8.889, 7.74, 3.892], [4.437, 3.736, 2.574], [5.795, 2.92, 4.612], [9.052, 3.174, 1.022], [5.958, 3.769, 7.325], [3.188, 9.496, 4.693], [9.857, 4.936, 9.838], [1.467, 3.088, 1.523], [3.426, 2.239, 7.198], [0.765, 1.963, 3.88], [6.558, 1.689, 1.053], [7.415, 7.643, 6.27], [1.846, 6.957, 8.248], [7.938, 9.832, 0.71], [6.364, 8.525, 3.197], [5.477, 0.669, 3.593], [3.725, 4.231, 5.492], [8.507, 4.959, 4.746], [1.508, 4.532, 6.781], [1.824, 10.059, 7.122], [3.665, 7.562, 2.716], [2.941, 6.644, 5.313], [2.152, 7.765, 0.207], [7.029, 4.082, 9.698], [4.742, 5.014, 10.25], [1.759, 4.558, 9.426], [10.392, 1.102, 0.692], [1.098, 7.528, 3.656], [7.715, 10.167, 5.014], [6.63, 6.388, 8.385], [4.239, 7.799, 9.38], [10.375, 8.156, 1.527], [0.561, 9.504, 9.357], [1.69, 1.728, 9.296], [9.17, 10.192, 7.281], [3.403, 1.782, 4.849], [5.622, 1.228, 6.296], [3.448, 8.438, 7.041], [7.049, 1.347, 8.67], [5.565, 9.275, 6.26]], "Zr": [[9.628, 0.914, 4.943], [0.328, 5.621, 8.077], [8.52, 1.345, 1.671], [9.422, 8.576, 10.295], [1.847, 2.99, 5.399], [4.199, 9.587, 2.826], [3.024, 6.061, 9.928], [6.805, 4.515, 3.939], [8.477, 5.236, 0.795]]}}, "run_times": ["melt and quench on the learned potential PET-MAD-S 1.6 (with VASP's single points, to correct its pressure), 6 runs (96 to 104 atoms): 3,012 to 6,891 s each on 4 vCPUs (AMD EPYC, Intel Xeon).", "r²SCAN+rVV10 relaxation in VASP, 6 runs (96 to 104 atoms): 223 to 535 s each on 16 vCPUs (AMD EPYC, Intel Xeon).", "r²SCAN response to a field in VASP, 4 runs (96 to 104 atoms): 788 to 1,906 s each on 16 vCPUs (AMD EPYC).", "r²SCAN+rVV10 force constants in VASP, 4 runs (96 to 104 atoms): 300 to 639 s each on 16 vCPUs (AMD EPYC).", "r²SCAN+rVV10 elastic constants in VASP, 6 runs (96 to 104 atoms): 553 to 1,159 s each on 16 vCPUs (AMD EPYC, Intel Xeon).", "HSE06 levels in VASP, 4 runs (96 to 104 atoms): 114 to 300 s each on 16 vCPUs (AMD EPYC, Intel Xeon).", "r²SCAN optical spectrum in VASP, 4 runs (96 to 104 atoms): 353 to 819 s each on 16 vCPUs (AMD EPYC)."]}